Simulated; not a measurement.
{"material": "amorphous Ta₀.₉La₀.₁O₂.₄ on GaN", "family": "amorphous insulators on GaN and silicon carbide", "design": {"channel": "GaN", "host": "Ta", "guest": "La", "share": 0.1, "nitrogen": 0}, "what": "one cell of amorphous Ta₀.₉La₀.₁O₂.₄", "formula": "La3Ta27O72", "method": "Quenched from the melt with the learned potential PET-MAD, which also gave the vibrations, and relaxed with its cell in r²SCAN (our DFT code). The gap with vibrations is from one snapshot, so its difference from the gap at rest is noisy. A gap is at Γ. It passes over one filled level for every 20 anions, and up to as many empty ones that are spread over fewer than ten atoms. The optical permittivity is from r²SCAN in VASP.", "check_against_measurements": {"summary": "Barriers for holes were compared with 18 photoemission values from three groups, mostly of simple oxides on GaN. A change of insulator within one group's values was 0.63 eV off, against 1.03 eV for predicting no change, but among the metal oxides alone it was hardly better than predicting no change. Barriers for electrons failed the same check (1.6 eV off, no better than no change), and oxynitrides, the interface's own dipole and the other properties are unchecked.", "properties": {"barrier for holes": {"bar": "missed, with an error in a change of 0.63 eV, where 0.5 was allowed and predicting no change gives 1.03", "least_change_taken_as_resolved": "0.65 eV"}}, "failed": {"barrier for electrons": "an error in a change of 1.63 eV, against a bar of 0.50 and 1.60 for predicting no change"}}, "known_limit": "Against 12 measured cases on GaN and SiC, ten of this method's conduction edges were within about 0.8 eV, as often high as low. MgO's was about 3 eV too low, and that of an oxide of Al and Ti 1.5 eV too high. So a change in the barrier for electrons between insulators was no better than predicting none.", "caveats": ["By our own rule, a cell is partly crystallised if its cations' strongest Bragg peak is over half a perfect crystal's. Glassy ones have 0.15 to 0.4 of it, and some lie between.", "The hybrid's gaps of these glasses can miss those of real films by about 2 eV either way. Silica's is 9.9 eV against a measured 8.9 (Afanas'ev and Stesmans, 2000), and MgO's barriers on GaN are 2.3 eV for holes and 0.1 for electrons, against a measured 1.2 and 2.8 (Supardan and colleagues, 2019)."], "quench_ps": 13.8, "partly_crystallised": false, "density_g_cm3": 6.946, "optical_permittivity_zz": 4.045, "gap_ev": {"r2scan": 4.137, "hse06": 5.232, "dielectric_dependent_pbe0": 5.974, "dielectric_dependent_pbe0_with_vibrations": 5.478}, "cations": {"La": {"anions_around": 7.0, "median_bond_angstrom": 2.552}, "Ta": {"anions_around": 6.037, "median_bond_angstrom": 1.99}}, "largest_force_left_ev_angstrom": 0.098, "structure_from_learned_potential": {"lattice_angstrom": [[11.74, 0.0, 0.0], [0.0, 11.74, 0.0], [0.0, 0.0, 11.74]], "sites_fractional": [["O", 0.9928, 0.2419, 0.7236], ["O", 0.173, 0.3118, 0.4448], ["O", 0.1155, 0.5117, 0.9148], ["O", 0.9598, 0.2213, 0.5129], ["Ta", 0.7088, 0.0712, 0.0625], ["O", 0.3264, 0.0836, 0.995], ["O", 0.1976, 0.3756, 0.7361], ["O", 0.8975, 0.0137, 0.5172], ["O", 0.65, 0.1685, 0.5754], ["Ta", 0.9914, 0.8485, 0.7588], ["La", 0.5878, 0.093, 0.7499], ["Ta", 0.7669, 0.891, 0.5395], ["O", 0.1524, 0.8157, 0.2967], ["O", 0.1931, 0.8518, 0.0505], ["Ta", 0.2624, 0.1679, 0.4776], ["O", 0.8588, 0.8274, 0.3823], ["O", 0.1369, 0.5667, 0.5493], ["Ta", 0.7084, 0.831, 0.8827], ["O", 0.4313, 0.3936, 0.8671], ["O", 0.6734, 0.9807, 0.4231], ["O", 0.7133, 0.4502, 0.1735], ["O", 0.7943, 0.971, 0.1512], ["O", 0.4659, 0.8527, 0.3914], ["O", 0.5336, 0.591, 0.3593], ["Ta", 0.7222, 0.5889, 0.0797], ["O", 0.1305, 0.1247, 0.877], ["Ta", 0.1941, 0.9787, 0.9462], ["Ta", 0.6064, 0.3413, 0.2082], ["O", 0.6514, 0.3052, 0.3596], ["O", 0.5309, 0.1087, 0.3362], ["O", 0.7089, 0.7486, 0.0163], ["O", 0.2419, 0.4772, 0.2925], ["O", 0.2366, 0.7732, 0.5819], ["O", 0.5782, 0.0006, 0.1301], ["Ta", 0.5214, 0.7389, 0.7473], ["Ta", 0.1044, 0.3829, 0.3052], ["O", 0.3951, 0.2216, 0.1319], ["La", 0.0515, 0.8556, 0.4648], ["Ta", 0.5419, 0.9542, 0.284], ["Ta", 0.9654, 0.1221, 0.3681], ["O", 0.0952, 0.0653, 0.4658], ["O", 0.3534, 0.4649, 0.515], ["Ta", 0.8098, 0.8219, 0.2325], ["O", 0.6991, 0.9415, 0.6698], ["O", 0.2674, 0.1473, 0.3143], ["Ta", 0.5164, 0.716, 0.4533], ["Ta", 0.3083, 0.0904, 0.1696], ["Ta", 0.3839, 0.501, 0.3644], ["Ta", 0.508, 0.5142, 0.9708], ["O", 0.8987, 0.8197, 0.6122], ["O", 0.3746, 0.1816, 0.8002], ["O", 0.0351, 0.233, 0.2792], ["O", 0.3001, 0.011, 0.5358], ["O", 0.7045, 0.9908, 0.9151], ["O", 0.8526, 0.134, 0.9955], ["O", 0.9563, 0.8091, 0.1451], ["O", 0.1553, 0.0435, 0.1224], ["O", 0.4368, 0.8677, 0.6645], ["O", 0.6609, 0.7642, 0.5073], ["O", 0.9425, 0.3304, 0.9209], ["O", 0.0009, 0.987, 0.2835], ["O", 0.0022, 0.4528, 0.3902], ["Ta", 0.0085, 0.1042, 0.6218], ["Ta", 0.2717, 0.4746, 0.868], ["O", 0.4819, 0.6296, 0.8507], ["Ta", 0.0907, 0.887, 0.1761], ["O", 0.3378, 0.5444, 0.9938], ["O", 0.6479, 0.8328, 0.2562], ["O", 0.3854, 0.9634, 0.2182], ["O", 0.789, 0.6656, 0.209], ["O", 0.5557, 0.163, 0.9438], ["O", 0.6767, 0.7212, 0.7554], ["O", 0.6745, 0.21, 0.1442], ["O", 0.0725, 0.7247, 0.752], ["O", 0.6677, 0.5188, 0.9376], ["O", 0.2935, 0.575, 0.7397], ["O", 0.9171, 0.0475, 0.75], ["O", 0.7457, 0.2131, 0.7949], ["O", 0.8802, 0.5506, 0.0232], ["O", 0.0595, 0.4154, 0.1444], ["Ta", 0.2215, 0.2239, 0.792], ["Ta", 0.9987, 0.4505, 0.0029], ["O", 0.4654, 0.3934, 0.2785], ["O", 0.2748, 0.9368, 0.8131], ["O", 0.8093, 0.1451, 0.3486], ["O", 0.8609, 0.8128, 0.8481], ["Ta", 0.2845, 0.9084, 0.6517], ["O", 0.52, 0.3659, 0.0538], ["Ta", 0.6628, 0.155, 0.4228], ["Ta", 0.8853, 0.1842, 0.8468], ["O", 0.2507, 0.3132, 0.9358], ["La", 0.054, 0.3903, 0.588], ["O", 0.0967, 0.9485, 0.6534], ["O", 0.1751, 0.1718, 0.6361], ["O", 0.5423, 0.8605, 0.852], ["O", 0.3936, 0.2224, 0.5197], ["Ta", 0.2807, 0.6078, 0.5794], ["O", 0.5553, 0.5943, 0.1033], ["O", 0.0544, 0.924, 0.8931], ["O", 0.469, 0.6622, 0.603], ["Ta", 0.4236, 0.2425, 0.9684], ["O", 0.3439, 0.6572, 0.4242]]}, "structure_after_r2scan": {"lattice_angstrom": [[10.765, 0.18, -0.053], [0.18, 12.128, 0.117], [-0.053, 0.117, 11.822]], "sites_fractional": [["O", 0.9964, 0.2453, 0.7218], ["O", 0.1972, 0.3011, 0.4484], ["O", 0.1178, 0.5194, 0.9132], ["O", 0.953, 0.2248, 0.5048], ["Ta", 0.6662, 0.0614, 0.0527], ["O", 0.3174, 0.1219, 0.0032], ["O", 0.1857, 0.3914, 0.7256], ["O", 0.8924, 0.0224, 0.5114], ["O", 0.681, 0.188, 0.5621], ["Ta", 0.9802, 0.883, 0.7771], ["La", 0.5746, 0.1334, 0.7177], ["Ta", 0.7544, 0.9065, 0.5419], ["O", 0.1528, 0.8112, 0.2979], ["O", 0.1939, 0.8715, 0.0452], ["Ta", 0.2755, 0.1467, 0.4821], ["O", 0.8557, 0.8356, 0.3769], ["O", 0.127, 0.5717, 0.5465], ["Ta", 0.7028, 0.7905, 0.9139], ["O", 0.433, 0.393, 0.8534], ["O", 0.6514, 0.9866, 0.4169], ["O", 0.721, 0.4223, 0.1825], ["O", 0.7094, 0.9532, 0.1773], ["O", 0.4513, 0.8675, 0.3997], ["O", 0.5543, 0.5914, 0.3546], ["Ta", 0.7429, 0.5669, 0.1136], ["O", 0.1018, 0.1502, 0.8886], ["Ta", 0.186, 0.0081, 0.96], ["Ta", 0.5865, 0.3278, 0.1909], ["O", 0.602, 0.2922, 0.3485], ["O", 0.502, 0.0971, 0.2995], ["O", 0.7409, 0.7376, 0.0622], ["O", 0.2304, 0.4905, 0.3013], ["O", 0.2345, 0.7785, 0.5744], ["O", 0.5029, 0.0191, 0.1098], ["Ta", 0.5316, 0.694, 0.7383], ["Ta", 0.1234, 0.3667, 0.3074], ["O", 0.4233, 0.24, 0.1292], ["La", 0.0589, 0.8674, 0.4639], ["Ta", 0.5332, 0.9434, 0.2732], ["Ta", 0.9521, 0.1275, 0.3646], ["O", 0.1084, 0.0717, 0.4676], ["O", 0.3708, 0.4788, 0.5048], ["Ta", 0.8, 0.8016, 0.233], ["O", 0.6624, 0.9692, 0.6519], ["O", 0.2756, 0.1476, 0.3199], ["Ta", 0.5289, 0.7287, 0.4272], ["Ta", 0.3407, 0.0957, 0.1751], ["Ta", 0.3944, 0.5166, 0.3544], ["Ta", 0.5446, 0.5175, 0.9424], ["O", 0.8962, 0.8428, 0.629], ["O", 0.3632, 0.2009, 0.7971], ["O", 0.0262, 0.2326, 0.2771], ["O", 0.3136, 0.0016, 0.5795], ["O", 0.659, 0.9358, 0.9342], ["O", 0.823, 0.0995, 0.9798], ["O", 0.9457, 0.8403, 0.1462], ["O", 0.1651, 0.0537, 0.1307], ["O", 0.4127, 0.8175, 0.7372], ["O", 0.6708, 0.7743, 0.5088], ["O", 0.9441, 0.3162, 0.9388], ["O", 0.0078, 0.9967, 0.2893], ["O", 0.9985, 0.4349, 0.3783], ["Ta", 0.0048, 0.1131, 0.6169], ["Ta", 0.2782, 0.4875, 0.8472], ["O", 0.5612, 0.5447, 0.7784], ["Ta", 0.1003, 0.8998, 0.1824], ["O", 0.3668, 0.5682, 0.9517], ["O", 0.62, 0.7935, 0.2819], ["O", 0.3545, 0.9462, 0.2275], ["O", 0.8113, 0.6471, 0.2423], ["O", 0.5577, 0.1556, 0.9341], ["O", 0.6828, 0.7562, 0.744], ["O", 0.6675, 0.1902, 0.1374], ["O", 0.1284, 0.8046, 0.7715], ["O", 0.723, 0.5368, 0.9511], ["O", 0.3091, 0.5872, 0.7223], ["O", 0.9043, 0.0556, 0.745], ["O", 0.7456, 0.2318, 0.7969], ["O", 0.9199, 0.5167, 0.0757], ["O", 0.1232, 0.3739, 0.1391], ["Ta", 0.1928, 0.2438, 0.7886], ["Ta", 0.0342, 0.4239, 0.0134], ["O", 0.4543, 0.4227, 0.2387], ["O", 0.2772, 0.9784, 0.8289], ["O", 0.7839, 0.1473, 0.3412], ["O", 0.8724, 0.7968, 0.8644], ["Ta", 0.2675, 0.8949, 0.6888], ["O", 0.547, 0.369, 0.0215], ["Ta", 0.6229, 0.1539, 0.4221], ["Ta", 0.8893, 0.1838, 0.8596], ["O", 0.2362, 0.331, 0.9293], ["La", 0.035, 0.3976, 0.5714], ["O", 0.0918, 0.9703, 0.6558], ["O", 0.1842, 0.1805, 0.6326], ["O", 0.548, 0.7085, 0.9085], ["O", 0.4459, 0.1647, 0.5087], ["Ta", 0.2827, 0.6215, 0.5621], ["O", 0.568, 0.5771, 0.0965], ["O", 0.0281, 0.9625, 0.9099], ["O", 0.4797, 0.6722, 0.5798], ["Ta", 0.4222, 0.2562, 0.9599], ["O", 0.3423, 0.6669, 0.4035]]}, "run_times": ["r²SCAN and HSE06 on the channel's crystal in our DFT code (4 atoms): 11 s on 16 vCPUs (Intel Xeon).", "melt, quench and vibrations of the glass with PET-MAD, 6 runs (102 atoms): 1,970 to 2,643 s each on 4 vCPUs (AMD EPYC).", "r²SCAN relaxation of the glass in our DFT code, 6 runs (102 atoms): 142 to 890 s each on 16 vCPUs (AMD EPYC, Intel Xeon).", "levels of the glass in our DFT code, once with HSE06 and twice with dielectric-dependent PBE0, 6 runs (102 atoms): 246 to 553 s each on 16 vCPUs (AMD EPYC).", "melt and quench of the insulator on the channel with PET-MAD, 10 runs (279 atoms): 1,236 to 3,667 s each on 16 vCPUs (AMD EPYC).", "r²SCAN relaxation of the stack in our DFT code, 10 runs (369 atoms): 382 to 1,884 s each on 16 vCPUs (AMD EPYC, Intel Xeon)."]}